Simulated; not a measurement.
{"title": "GaCH₃(g) + H* → GaH(CH₃)*, at a surface Si atom on H-covered Si(110)", "sort": "insertion in a surface bond", "process": "epitaxy on Si from the vapour, or its doping, pretreatment or contamination", "equation": "GaCH₃(g) + H* → GaH(CH₃)*", "surface": "H-covered Si(110): unreconstructed. Each dangling bond bears H. The site is a surface Si atom. In the equation, * marks a group on the surface.", "molecules": ["monomethylgallium"], "series": [{"series": "insertion in a surface bond, as the reaction changes (crystal: Si; face: (110); cover of the other sites: H; at a surface Si atom)", "what_changes": "the reaction", "here": "GaCH₃(g) + H* → GaH(CH₃)*"}, {"series": "insertion in a surface bond, as the face changes (reaction: GaCH₃(g) + H* → GaH(CH₃)*; crystal: Si; cover of the other sites: H; at a surface Si atom)", "what_changes": "the face", "here": "(110)"}, {"series": "insertion in a surface bond, as the crystal changes (reaction: GaCH₃(g) + H* → GaH(CH₃)*; face: (110); cover of the other sites: H)", "what_changes": "the crystal", "here": "Si, at a surface Si atom"}], "method": {"slab": "The slab has 5 atomic layers, and was built at the bulk's r²SCAN+rVV10 lattice constants. Its lowest layer is held, as is the underside's ending of H. The top's reconstruction and cover were chosen, and weren't tested against others. For this record DFT relaxed all but the 24 held atoms of the slab's 84 (Si₆₀H₂₄), in a periodic cell of 11.53 by 10.87 Å at 90° (1.25 nm²) that is 27.5 Å high. Any DFT that went into making the slab beforehand, as for its lattice constants, was done in our DFT code, another plane-wave PAW code.", "dft": "Plane-wave PAW DFT in VASP 6.6.1, with a cutoff of 500 eV, a 2×2 mesh of k-points shifted from Γ by 0.5 and 0.5 of a step, Gaussian smearing of 0.02 eV and a dipole correction. Each gas is one molecule in a box, at the same cutoff. The PAW datasets are VASP's C_GW_new, Ga_d, H_GW and Si, whose projectors are applied in real space on slabs. Structures were converged on r²SCAN+rVV10's own forces, to 0.03 eV/Å unless a doubt says otherwise, by our optimiser, in which a learned potential only chooses the next point. Each energy is then a single point from a fresh start, with its total moment held at a whole number. Where a closed shell on a slab had orbitals that polarise easily, or a narrow gap, a start with opposed moments was tried too, and a triplet if that won, if the gap was narrow or, in r²SCAN+rVV10, if one atom had filled and empty levels close together. A molecule with a small gap was tried at other total moments. Other methods began from r²SCAN+rVV10's moments, and on a slab kept an open shell's total. The lowest state is given, and that search can miss a lower one. The values in HSE06-D3(BJ), rev-vdW-DF2 and RPBE are such single points on r²SCAN+rVV10's structures, and not those methods' own minima or saddles. RPBE has no dispersion term, so can put a state that dispersion binds, as it does a large adsorbed molecule, far too high. Short launches in RPBE start each run, seed its spins, and print the charges of r²SCAN+rVV10's orbitals, which they then hold still. Their energies and forces, of which VASP can warn, aren't used.", "search": "Paths were searched with the potential PET-MAD (PET-MAD-S 1.6, learned from r²SCAN without spin), with D3(BJ) added. From 1 choice of reacting atoms it relaxed 109 poses with the bonds half made, tried to climb from 15 of them to saddles, and drove the bonds from 10 other starts, and found 13 paths, repeats included. 2 of the lowest paths were then tried in DFT. The record gives one that runs downhill from the gas if there is one, and otherwise the lowest, preferring those without side reactions. Each saddle has a negative curvature in DFT, and was followed down on both sides. A lower path, or another reaction altogether, may exist. Any barrier between the gas and the path's start wasn't searched for in DFT.", "clusters": "A value “on a cluster” is the slab's in HSE06-D3(BJ), plus the named method's less HSE06-D3(BJ)'s on CH13GaSi4, which is cut from each structure around the reacting atoms, with H on its 7 cut bonds. A gas is its own cluster. Those runs are PySCF's, all-electron and scalar-relativistic (X2C), with density fitting and no counterpoise correction. The functionals are in x2c-TZVPPall with added diffuse functions, and the VV10 and rVV10 terms are evaluated on densities that were converged without them. CCSD(T) is on restricted Hartree–Fock orbitals in x2c-TZVPPall, with a frozen core, and without the empty natural orbitals that MP2 and HSE06 hardly fill. MP2 adds those orbitals and the step to x2c-QZVPPall with diffuse functions, without extrapolating. Whatever the cluster leaves out, such as most of a molecule's binding by dispersion, stays the hybrid's. As a test of the cut, the change from r²SCAN+rVV10 to HSE06-D3(BJ) in the barrier differs by 0.04 eV between cluster and slab, or 10% of that value. In six other cases, ωB97M-V's values on a cluster lay a mean 0.07 eV (6%) from its values on the whole slab in our DFT code, mostly binding more, and 0.19 eV (25%) for one adsorption.", "zero_point_terms": "They are harmonic, from the vibrations of 12 atoms at and around the reacting bonds, with all the others held. Each is for r²SCAN+rVV10's own states, and needn't suit a method whose value is between others. DFT's are from central differences of 0.03 Å, which soften the turning of an X–H, so that a free H₂'s or HF's reads up to about 200i cm⁻¹. "}, "known_errors": ["This sort of step hasn't been checked against measurements. Where 17 of our saddles' energies from the gas were set against experiments, mostly for small molecules on silicon and metals, r²SCAN+rVV10 was off by 0.38 eV on average (70% of their mean size), and too low in 16. On the same structures the error was 0.30 eV (55%) in rev-vdW-DF2, 0.28 eV (51%) in RPBE. These checks, and any counts of repeated searches, are from calculations in our DFT code, another code. On our DFT code's structures for 81 cases, VASP's barriers and energies differed from that code's by a mean 0.016 eV in r²SCAN+rVV10 (1.4% of their mean size), by 0.009 eV or less in HSE06-D3(BJ) and RPBE (under 1%), and by 0.031 eV in rev-vdW-DF2 (3%). In the 38 quickest of 64 cases that were repeated whole, r²SCAN+rVV10's values differed by a median 0.013 eV (1%). But three of those searches ended with another path or site, and had values up to fourfold, or 1.5 eV, apart.", "In 94 random steps of this kind, a second search with two to four times the tries found a path more than 0.1 eV lower, or one with no barrier, in 6, where barriers averaged 1.0 eV. Six slower ones hadn't ended, and neither search can find a mechanism that wasn't among its routes.", "In our DFT code, a finer k-mesh moved barriers and reaction energies by under 0.01 eV on average (under 1%), and by 0.17 eV at most.", "Energies are electronic ones, extrapolated to no smearing, with no zero-point, thermal or entropy terms and no spin–orbit coupling. They hold for this slab and coverage, and the slab's size wasn't varied for this case."], "reacting_bonds": {"site_and_mechanism": "the Ga atom enters the Si–H bond", "bonds_to_form": ["Ga85–Si5", "Ga85–H83"], "bonds_to_break": ["Si5–H83"]}, "outcome": "One saddle was found on the path.", "values": [{"quantity": "barrier", "definition": "The energy of the saddle less that of the path's start.", "eV": {"r²SCAN+rVV10": 0.43, "CCSD(T) on a cluster": 0.77, "HSE06-D3(BJ)": 0.62, "rev-vdW-DF2": 0.55, "RPBE": 0.75, "ωB97M-V on a cluster": 0.82}, "agreement": "The slab's 3 methods with dispersion span 0.19 eV, or 44% of r²SCAN+rVV10's value.", "zero_point_term_to_add_eV": {"r²SCAN+rVV10": -0.01}}, {"quantity": "saddle's energy from the gas", "definition": "The energy of the saddle less that of the reactants apart. It's negative where the saddle lies below the gas's level.", "eV": {"r²SCAN+rVV10": 0.1, "CCSD(T) on a cluster": 0.36, "HSE06-D3(BJ)": 0.14, "rev-vdW-DF2": 0.23, "RPBE": 0.89, "ωB97M-V on a cluster": 0.42}, "agreement": "The slab's 3 methods with dispersion agree on the sign, and span 0.13 eV. RPBE, without dispersion, has the same sign as r²SCAN+rVV10.", "zero_point_term_to_add_eV": {"r²SCAN+rVV10": 0.01}}, {"quantity": "reverse barrier", "definition": "The energy of the saddle less that of the path's end.", "eV": {"r²SCAN+rVV10": 1.45, "CCSD(T) on a cluster": 1.55, "HSE06-D3(BJ)": 1.51, "rev-vdW-DF2": 1.33, "RPBE": 1.45, "ωB97M-V on a cluster": 1.58}, "agreement": "The slab's 3 methods with dispersion span 0.18 eV, or 12% of r²SCAN+rVV10's value.", "zero_point_term_to_add_eV": {"r²SCAN+rVV10": -0.05}}, {"quantity": "largest rise", "definition": "Each method's own largest rise from one state to a later one, between the reactants and the products, among the states that it calculated. In r²SCAN+rVV10 it's from the path's start to the saddle.", "eV": {"r²SCAN+rVV10": 0.43, "CCSD(T) on a cluster": 0.77, "HSE06-D3(BJ)": 0.62, "rev-vdW-DF2": 0.55, "RPBE": 0.89, "ωB97M-V on a cluster": 0.82}, "agreement": "The slab's 3 methods with dispersion span 0.19 eV, or 44% of r²SCAN+rVV10's value.", "zero_point_term_to_add_eV": {"r²SCAN+rVV10": -0.01}}, {"quantity": "adsorption energy", "definition": "The energy of the path's start less that of the reactants apart. It's negative where the gas binds, before it reacts. Only places near the reacting sites were searched.", "eV": {"r²SCAN+rVV10": -0.34, "CCSD(T) on a cluster": -0.4, "HSE06-D3(BJ)": -0.49, "rev-vdW-DF2": -0.32, "RPBE": 0.15, "ωB97M-V on a cluster": -0.4}, "agreement": "The slab's 3 methods with dispersion agree on the sign, and span 0.17 eV, or 50% of r²SCAN+rVV10's value. RPBE, without dispersion, has the opposite sign to r²SCAN+rVV10.", "zero_point_term_to_add_eV": {"r²SCAN+rVV10": 0.02}}, {"quantity": "reaction energy", "definition": "The energy of the path's end less that of the reactants apart. It's negative where the step releases energy. The product is the minimum in which this path ends, and may not be the lowest.", "eV": {"r²SCAN+rVV10": -1.36, "CCSD(T) on a cluster": -1.19, "HSE06-D3(BJ)": -1.37, "rev-vdW-DF2": -1.09, "RPBE": -0.56, "ωB97M-V on a cluster": -1.16}, "agreement": "The slab's 3 methods with dispersion agree on the sign, and span 0.28 eV, or 21% of r²SCAN+rVV10's value. RPBE, without dispersion, has the same sign as r²SCAN+rVV10.", "zero_point_term_to_add_eV": {"r²SCAN+rVV10": 0.06}}], "rate_constants": {"about": "log₁₀ of rates in s⁻¹ over one saddle at one site, by harmonic transition-state theory. Each takes its method's energies, and r²SCAN+rVV10's quantum vibrations of the atoms that the zero-point terms cover, with those under 50 cm⁻¹ raised to that. The spread is that of the methods with dispersion. It isn't the whole error, since tunnelling, other paths, anharmonic motion and the other atoms' entropy are left out. None is given where a barrier is too low for the theory, or from a molecule that the method binds by under 3kT. They haven't been checked against measurements, and aren't rates of growth or etching.", "tables": [{"of": "From the gas over the saddle. It's for a free site and an ideal gas at 1 Torr, and holds while adsorbed molecules mostly desorb again. None is given where they would mostly fill the site.", "rates": [{"celsius": 400, "log10_per_second": {"r²SCAN+rVV10": 0.9, "CCSD(T) on a cluster": -1.1, "HSE06-D3(BJ)": 0.6, "rev-vdW-DF2": -0.1, "RPBE": -5.1, "ωB97M-V on a cluster": -1.5}, "spread_in_decades": 2.4}, {"celsius": 600, "log10_per_second": {"r²SCAN+rVV10": 1.2, "CCSD(T) on a cluster": -0.3, "HSE06-D3(BJ)": 1.0, "rev-vdW-DF2": 0.5, "RPBE": -3.4, "ωB97M-V on a cluster": -0.6}, "spread_in_decades": 1.8}, {"celsius": 800, "log10_per_second": {"r²SCAN+rVV10": 1.5, "CCSD(T) on a cluster": 0.3, "HSE06-D3(BJ)": 1.3, "rev-vdW-DF2": 0.9, "RPBE": -2.2, "ωB97M-V on a cluster": 0.0}, "spread_in_decades": 1.5}, {"celsius": 1000, "log10_per_second": {"r²SCAN+rVV10": 1.7, "CCSD(T) on a cluster": 0.7, "HSE06-D3(BJ)": 1.6, "rev-vdW-DF2": 1.2, "RPBE": -1.4, "ωB97M-V on a cluster": 0.4}, "spread_in_decades": 1.3}]}, {"of": "From the path's start over the saddle. The molecule can desorb instead, so this doesn't rank gases by how readily they react.", "rates": [{"celsius": 400, "log10_per_second": {"r²SCAN+rVV10": 8.7, "CCSD(T) on a cluster": 6.2, "HSE06-D3(BJ)": 7.3, "rev-vdW-DF2": 7.8, "RPBE": null, "ωB97M-V on a cluster": 5.9}, "spread_in_decades": 2.8}, {"celsius": 600, "log10_per_second": {"r²SCAN+rVV10": 9.4, "CCSD(T) on a cluster": 7.5, "HSE06-D3(BJ)": 8.3, "rev-vdW-DF2": 8.8, "RPBE": null, "ωB97M-V on a cluster": 7.2}, "spread_in_decades": 2.2}, {"celsius": 800, "log10_per_second": {"r²SCAN+rVV10": 9.9, "CCSD(T) on a cluster": 8.3, "HSE06-D3(BJ)": 9.0, "rev-vdW-DF2": 9.3, "RPBE": null, "ωB97M-V on a cluster": 8.1}, "spread_in_decades": 1.8}, {"celsius": 1000, "log10_per_second": {"r²SCAN+rVV10": null, "CCSD(T) on a cluster": 8.9, "HSE06-D3(BJ)": 9.4, "rev-vdW-DF2": null, "RPBE": null, "ωB97M-V on a cluster": 8.7}}]}, {"of": "Backwards from the path's end over the saddle.", "rates": [{"celsius": 400, "log10_per_second": {"r²SCAN+rVV10": 2.1, "CCSD(T) on a cluster": 1.3, "HSE06-D3(BJ)": 1.7, "rev-vdW-DF2": 3.0, "RPBE": 2.1, "ωB97M-V on a cluster": 1.1}, "spread_in_decades": 1.9}, {"celsius": 600, "log10_per_second": {"r²SCAN+rVV10": 4.5, "CCSD(T) on a cluster": 3.9, "HSE06-D3(BJ)": 4.2, "rev-vdW-DF2": 5.2, "RPBE": 4.5, "ωB97M-V on a cluster": 3.8}, "spread_in_decades": 1.4}, {"celsius": 800, "log10_per_second": {"r²SCAN+rVV10": 6.0, "CCSD(T) on a cluster": 5.5, "HSE06-D3(BJ)": 5.8, "rev-vdW-DF2": 6.6, "RPBE": 6.0, "ωB97M-V on a cluster": 5.4}, "spread_in_decades": 1.2}, {"celsius": 1000, "log10_per_second": {"r²SCAN+rVV10": 7.1, "CCSD(T) on a cluster": 6.7, "HSE06-D3(BJ)": 6.9, "rev-vdW-DF2": 7.6, "RPBE": 7.1, "ωB97M-V on a cluster": 6.6}, "spread_in_decades": 1.0}]}]}, "notes": ["HSE06-D3(BJ)'s exact exchange is on VASP's coarser grid (PRECFOCK = Fast). "], "states": {"about": "All of these are r²SCAN+rVV10's, unless a key names another method. An atom's number is its place in the cell, and a bonded neighbour is any atom within about 1.3 times the sum of the covalent radii, which at a saddle can be a mere contact. Energies count from the surface before the step, with any arriving gas far away. An imaginary wavenumber is from DFT's curvature along a direction that the optimiser's model gave, so its size is roughly a lower limit. Stiff vibrations are the harmonic ones above 1300 cm⁻¹, of the atoms around the reacting bonds alone. A slab's gap and edges are those of the whole thin slab at its k-points, surface states and underside included, so they aren't the material's own. Those points omit Γ, so they can overstate even the slab's gap, and serve only to compare states. Where a molecule has no bound empty level, its LUMO is a state of its box. The dipole is the whole cell's, and is positive where its positive end is on top. Bader's charges are left out where their basins were doubtful, and on a slab with covalent bonds between like atoms, where their signs can mislead. Hirshfeld's are on another scale, and are usually several times smaller. ", "in_order": [{"state": "the surface before the step", "is": "a minimum", "lengths_Å": {"Si5–H83": 1.49}, "stiff_vibrations_per_cm": [2144, 2147, 2151], "bonded_neighbours_Å": {"Si5": "H83 1.49, Si2 2.34, Si3 2.34, Si17 2.35", "H83": "Si5 1.49"}, "hirshfeld_charges_e": {"Si5": 0.07, "H83": -0.07}, "gap_eV": {"r²SCAN+rVV10": 2.07, "HSE06-D3(BJ)": 2.51}, "band_edges_from_the_vacuum_eV": {"r²SCAN+rVV10": {"highest_filled": -5.3, "lowest_empty": -3.23}, "HSE06-D3(BJ)": {"highest_filled": -5.53, "lowest_empty": -3.02}}, "dipole_e_Å": 0.0}, {"state": "the arriving gas", "is": "a molecule of GaCH₃", "stiff_vibrations_per_cm": [1416, 1419, 2982, 3070, 3071], "bonded_neighbours_Å": {"Ga85": "C86 2.02"}, "hirshfeld_charges_e": {"Ga85": 0.22}, "homo_lumo_gap_eV": {"r²SCAN+rVV10": 3.08, "HSE06-D3(BJ)": 3.62}}, {"state": "the path's start", "is": "a minimum", "energy_eV": -0.34, "lengths_Å": {"Ga85–Si5": 3.71, "Ga85–H83": 2.4, "Si5–H83": 1.51}, "stiff_vibrations_per_cm": [1417, 1421, 2039, 2148, 2152, 2985, 3071, 3084], "bonded_neighbours_Å": {"Si5": "H83 1.51, Si17 2.34, Si3 2.34, Si2 2.34", "H83": "Si5 1.51", "Ga85": "C86 2.04"}, "hirshfeld_charges_e": {"Si5": 0.07, "H83": -0.08, "Ga85": 0.22}, "gap_eV": {"r²SCAN+rVV10": 1.42, "HSE06-D3(BJ)": 1.92}, "dipole_e_Å": -0.09}, {"state": "the saddle", "is": "a saddle", "energy_eV": 0.1, "lengths_Å": {"Ga85–Si5": 2.36, "Ga85–H83": 1.83, "Si5–H83": 1.84}, "angles_deg": {"H83–Si5–Ga85": 50, "Si5–H83–Ga85": 80}, "stiff_vibrations_per_cm": [1427, 1437, 2130, 2140, 3029, 3125, 3136], "bonded_neighbours_Å": {"Si5": "H83 1.84, Si17 2.35, Si2 2.37, Si3 2.37, Ga85 2.36", "H83": "Ga85 1.83, Si5 1.84", "Ga85": "H83 1.83, C86 1.96, Si5 2.36"}, "hirshfeld_charges_e": {"Si5": 0.01, "H83": -0.1, "Ga85": 0.26}, "gap_eV": {"r²SCAN+rVV10": 1.59, "HSE06-D3(BJ)": 1.98}, "dipole_e_Å": 0.19}, {"state": "the path's end", "is": "a minimum", "energy_eV": -1.36, "lengths_Å": {"Ga85–Si5": 2.43, "Ga85–H83": 1.56, "Si5–H83": 3.52}, "stiff_vibrations_per_cm": [1433, 1437, 1952, 2136, 2140, 3018, 3098, 3130], "bonded_neighbours_Å": {"Si5": "Si2 2.34, Si17 2.35, Si3 2.36, Ga85 2.43", "H83": "Ga85 1.56", "Ga85": "H83 1.56, C86 1.96, Si5 2.43"}, "hirshfeld_charges_e": {"Si5": -0.04, "H83": -0.12, "Ga85": 0.31}, "gap_eV": {"r²SCAN+rVV10": 2.01, "HSE06-D3(BJ)": 2.44}, "dipole_e_Å": 0.06}]}, "structures": {"about": "Positions in Å of the reacting groups and the atoms that hold them, with the vacuum along +z. The slab is periodic in its plane, so two bonded atoms may be printed a cell apart. The minima and saddles are r²SCAN+rVV10's.", "the path's start": "Si2 3.84 1.40 14.90; Si3 7.69 1.37 14.87; Si5 5.77 2.72 14.85; Si17 5.77 4.08 12.94; H83 5.82 3.63 16.05; Ga85 4.43 4.51 17.81; C86 5.96 5.71 18.40; H87 6.93 5.21 18.33; H88 6.03 6.65 17.84; H89 5.79 5.97 19.45", "the saddle": "Si2 3.86 1.34 14.82; Si3 7.65 1.44 14.91; Si5 5.72 2.81 14.93; Si17 5.77 4.08 12.95; H83 6.71 4.19 15.64; Ga85 5.25 4.24 16.74; C86 5.91 5.41 18.18; H87 6.83 4.98 18.58; H88 6.12 6.40 17.79; H89 5.16 5.48 18.97", "the path's end": "Si2 3.85 1.37 14.84; Si3 7.64 1.42 14.90; Si5 5.72 2.79 14.94; Si17 5.77 4.07 12.97; H83 6.21 5.23 17.43; Ga85 5.29 4.07 16.96; C86 3.90 3.43 18.19; H87 4.38 3.22 19.15; H88 3.16 4.21 18.36; H89 3.39 2.53 17.85"}, "run_times": ["relaxations with the learned potential PET-MAD and D3(BJ) (84 atoms): 26 s on 8 vCPUs (AMD EPYC).", "search for the step's paths with the learned potential PET-MAD and D3(BJ) (89 atoms): 1,767 s on 16 vCPUs (AMD EPYC).", "single points of a molecule or a capped cluster in HSE06-D3(BJ), ωB97M-V, r²SCAN+rVV10, in a triple-zeta basis, in PySCF, 5 runs (5 to 19 atoms): 18 to 192 s each on 8 vCPUs (AMD EPYC).", "CCSD(T) of a molecule or a capped cluster in a triple-zeta basis, with MP2 in a quadruple-zeta one, in PySCF, 2 runs (5 to 14 atoms): 13 to 82 s each on 8 vCPUs (AMD EPYC).", "CCSD(T) of a molecule or a capped cluster in a triple-zeta basis, with MP2 in a quadruple-zeta one, in PySCF, 3 runs (19 atoms): 260 to 438 s each on 16 vCPUs (AMD EPYC)."]}